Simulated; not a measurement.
{"property": "core-level binding energies and their shifts (XPS)", "surface": "bare InP(110)", "species": "H2O (water), adsorbed whole. Its O is bonded to 1 In of the surface.", "structure_from": "r²SCAN+rVV10 in our DFT code relaxed it, after a search with a learned potential. It's the lowest structure found in which the adsorbate stays whole, and its reactions, which may lead lower, weren't searched for. In that functional it lies at -0.99 eV from the clean slab and the free adsorbate.", "series": ["Core levels after adsorption of the hydrides of C, N, O and F on bare InP(110), changing the element", "Core levels after adsorption of water and the alcohols, ROH, on bare InP(110), changing the group R", "Core levels after adsorption of OHx on bare InP(110), changing the number of H", "Core levels after adsorption of oxidants on bare InP(110), changing the oxidant", "Core levels after adsorption of H2O on the bare (110) faces of zinc-blende semiconductors, changing the compound"], "slab": "The slab was cut from the bulk crystal, with 5 atomic layers and a bare, relaxed back. The lowest 2 are held. Here its cell has 30 In, 30 P, O and 2 H in all, on 1.47 nm², which makes 0.68 of the added species per nm².", "definition": "A binding energy is the energy that takes one electron out of that atom's core shell, with the other electrons relaxed and the nuclei held, as in the main line of an X-ray photoelectron spectrum (XPS). It counts from the clean face's vacuum level, with the substrate's own lines held where they are on the clean face, as spectra are aligned in practice. A measured spectrum counts from the sample's Fermi level, and so lies several eV lower, so it's the distances between the lines here, the substrate's included, that compare with one. A shift is this line less the other, so that a positive one is a higher binding energy. Its initial-state part is the change in the depth of the shell's Kohn–Sham level without a hole, and its final-state part is the rest, which is negative where the hole is better screened. Satellites, multiplets and vibrations are left out.", "method": "Plane-wave PAW DFT in VASP 6.6.1, in r²SCAN, HSE06 and PBEsol, all on that one structure, with a cutoff of 450 eV, real-space projectors, Gaussian smearing of 0.05 eV, a shifted 2×2 mesh, and the Coulomb kernel cut off across the vacuum. The PAW files are In_d, P_GW, O and H. Each energy is the difference of two self-consistent total energies, with and without the hole (ΔSCF). The hole is spherical and has no spin, and the rest of the core is frozen. The runs have no spin. The electron leaves the slab. Our own classical correction turns the thin slab, with a hole in every cell, into a thick solid with one hole. It treats the hole as a charge in a layered dielectric (after Komsa and Pasquarello, Phys. Rev. Lett. 110, 095505, 2013), whose permittivity is the slab's own answer to a field in r²SCAN. With a hole the bands' fillings are held, with few or no empty bands, so VASP's warnings of too few bands and of their order are expected. The energy is minimised until a step gains under 3 meV, or for at most 16 steps (twice, if those still gain over 30), in PBEsol from the ground state's orbitals, and then in each other functional from the last one's. That aims at the state which grows out of the ground state, though where the hole pulls an empty level down, electrons can drift into it. HSE06 took one point of that mesh, plus r²SCAN's change from there to the whole mesh. Charges are Bader's, from critic2, and count the hole's own. They're only a rough guide to a shift, since a hole makes its atom's basin swell, and the border between two atoms of one element moves easily. So a species' gain of Bader electrons overstates what the hole draws from the slab, most of all where its atom is bonded to the surface. A bond here is a distance within about 0.4 Å of the sum of two covalent radii.", "scale": "The calculation gives only differences, so each functional is made to match one measured line of each element, which no shift depends on: O 1s at 539.9 eV in H2O gas (as given by Ozaki et al., 2016); In 3d5/2 at 443.9 eV from the Fermi level in indium (as given by the X-Ray Data Booklet), with HSE06 made to match r²SCAN on InMe3 gas instead; P 2p3/2 at 137.04 eV in PH3 gas (our estimate from the 136.87 eV of Perry et al., 1974, on a later calibration). ", "known_errors": "Our lab check was on bare and ended faces of Si, Ge, diamond and SiC, small organic molecules on Si and Ge, and bare III–V faces. r²SCAN missed 31 measured shifts between two lines of one element in one sample by 0.12 eV on average, or 25% of their mean size (HSE06 by 0.12 eV and PBEsol by 0.14 eV), and by 0.6 at most, and had the right sign in 24 of the 25 of 0.2 eV or more. It missed 6 distances between lines of unlike elements by 0.17 eV on average, or 0.06% (HSE06 by 0.16 eV and PBEsol by 0.24 eV), and by 0.3 at most. In a change of those from one species or surface to another it missed by 0.23 eV, or 25% of the changes' mean size. That met our own marks. It had no case like this one, with such a species on this sort of substrate, so these values' errors may be larger. The scale of In is set in a metallic crystal, and carries over to other materials less well. On such scales r²SCAN's binding energies of gases were off from measurements by -0.1 to +0.1 eV for Sn, -1.2 to -0.3 eV for Ti, -1.1 to -0.3 eV for Cr, +0.3 to +0.4 eV for Fe and +0.2 to +0.9 eV for Co (at most 0.3%), and no other element was tested. A distance between such a line and another element's has that error too, and shifts between like compounds should be surer. On the molecules by which we chose the PAW files, r²SCAN's shifts differed on average from those of all-electron PySCF, whose whole core relaxes, by 0.03 eV for O (2%; 8 molecules; 0.05 eV in the final-state part alone), 0.04 eV for In (2%; 3 molecules; 0.08 eV in the final-state part alone) and 0.25 eV for P (7%; 6 molecules; 0.10 eV in the final-state part alone). In tests on a few insulators and semiconductors, a line moved by 0.03 eV on average and 0.16 at most with the holes twice as far apart, at the same coverage (21 holes, in PBEsol); by 0.03 eV on average and 0.10 at most with a thicker slab (9 holes, in PBEsol); by 0.01 eV on average and 0.08 at most with a finer k-mesh (15 holes, in PBEsol); by 0.03 eV on average and 0.13 at most with a cutoff of 600 eV and exact projectors (9 holes, in r²SCAN). Between our thin slabs of one compound, the distance of the substrate's own lines from each other varies by up to about 0.4 eV (0.7 in SrTiO₃). No shift of a surface species from a free molecule was checked against measurements, and such a one also has the error of the face's vacuum level. The lines are for this coverage, and include the field of the species in the other cells. In three PBEsol tests outside metals, a quarter of the coverage moved a line by 0.14 to 0.37 eV, or 14 to 27% of the species' change to the vacuum level. A line also depends on its structure: bonds 0.02 Å shorter moved one molecule's Hf 4f by 0.22 eV.", "substrate": {"about": "Its own lines are of a hole on one atom near the clean slab's middle, which is only 4 Å under its outermost atoms, moved by their initial-state shifts to the mean of that element's atoms there.", "binding_energy_eV": {"In 3d5/2": {"r²SCAN": 449.21, "HSE06": 449.18, "PBEsol": 449.12}, "P 2p3/2": {"r²SCAN": 133.32, "HSE06": 133.34, "PBEsol": 133.51}}, "electronic_permittivity_in_the_slab's_middle_in_r²SCAN": 10.0, "change_of_the_vacuum_level_from_the_clean_face's_in_r²SCAN_eV": -0.06}, "lines": [{"line": "O 1s", "atom": "O1", "which_is": "O in H2O, bonded to 2 H, and to In of the surface", "atoms_like_it_with_itself": 1, "bond_lengths_ang": {"H": [0.98, 0.98], "surface In": [2.35]}, "height_over_the_clean_face's_outermost_heavy_atom_ang": 1.1, "binding_energy_eV": {"r²SCAN": 538.29, "HSE06": 538.27, "PBEsol": 538.13}, "shifts": [{"from": "free H2O's O bonded to 2 H", "eV": {"r²SCAN": -1.61, "HSE06": -1.63, "PBEsol": -1.77}, "initial-state_part_in_r²SCAN_eV": 1.74, "final-state_part_in_r²SCAN_eV": -3.35}], "in_r²SCAN": {"bader_charge_without_and_with_the_hole_e": [-1.31, -0.87], "species'_gain_of_bader_electrons_with_the_hole": 0.34, "correction_for_the_hole's_images_already_included_eV": 2.07}}, {"line": "In 3d5/2", "atom": "In2", "which_is": "surface In bonded to 3 P, and to O of the species", "atoms_like_it_with_itself": 1, "bond_lengths_ang": {"P": [2.53, 2.53, 2.53], "species O": [2.35]}, "height_over_the_clean_face's_outermost_heavy_atom_ang": -0.5, "binding_energy_eV": {"r²SCAN": 449.36, "HSE06": 449.33, "PBEsol": 449.25}, "shifts": [{"from": "the substrate's own line", "eV": {"r²SCAN": 0.14, "HSE06": 0.15, "PBEsol": 0.13}, "initial-state_part_in_r²SCAN_eV": -0.14, "final-state_part_in_r²SCAN_eV": 0.28}], "in_r²SCAN": {"bader_charge_without_and_with_the_hole_e": [1.01, 1.17], "correction_for_the_hole's_images_already_included_eV": 1.95}}], "agreement_of_the_functionals": {"shifts_whose_sign_they_agree_on": 2, "shifts_whose_sign_they_disagree_on": 0, "their_mean_span": "0.09 eV, or 11% of the shifts' mean size"}, "clean_face's_top_atoms'_binding_energies_in_r²SCAN_eV": ["In bonded to 3 P, 0.7 Å deep: 449.51"], "structure": {"about": "In Å, with z along the outward normal. The atoms with lines are numbered, and the rest of the species and the slab's nearest atoms follow.", "cell_ang": [[12.486, 0.0, 0.0], [0.0, 11.772, 0.0], [0.0, 0.0, 20.0]], "atoms": ["O1 0.00 0.00 0.00", "In2 0.00 1.76 -1.56", "H -0.77 -0.59 -0.12", "H 0.77 -0.60 -0.12", "P -0.01 0.08 -3.45", "P 2.06 3.14 -1.05", "P -2.07 3.14 -1.05", "P 2.06 -2.65 -1.11", "P -2.07 -2.65 -1.11", "In 2.06 -1.39 -3.37"]}, "run_times": ["the ground state of a slab in VASP, in PBEsol and then r²SCAN, with its answer to a field (63 atoms): 1,043 s on 16 vCPUs (AMD EPYC).", "the ground state of a slab in VASP, in PBEsol and then r²SCAN and then HSE06 (63 atoms): 1,224 s on 16 vCPUs (AMD EPYC).", "a core hole of a slab in VASP, in PBEsol and then r²SCAN, 2 runs (63 atoms): 331 to 454 s each on 16 vCPUs (Intel Xeon).", "a core hole of a slab in VASP, in PBEsol and then r²SCAN and then HSE06, 2 runs (63 atoms): 841 to 1,124 s each on 16 vCPUs (Intel Xeon)."]}